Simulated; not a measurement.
{"formula": "KLiPbCl6", "space_group": "P312", "property": "effective masses", "method": {"name": "r²SCAN+rVV10 without spin–orbit coupling or phonons, as the bare bands' conductivity masses, averaged over each edge's carriers at 300 K", "program": "The DFT code and BoltzTraP2 26.3.1", "known_error": "We have no test on bands as narrow as its holes', whose masses depend strongly on the functional, and whose real carriers often hop as small polarons, while in our tests the electrons' masses of 12 semiconductors were 8% off HSE06's."}, "notes": ["A carrier's mass is the harmonic mean over directions.", "The distance to the next band is the least at one k-point, among the states within 0.1 eV of the edge.", "A density-of-states mass gives the effective density of states at 300 K, and can lie under the conductivity mass where a band isn't parabolic.", "Coordinates of k are in the reciprocal axes of the conventional cell.", "The remaining notes are on the crystal's structure and ground state.", "The gap of a halide in r²SCAN+rVV10 is typically 25 to 35% too narrow, by our tests."], "caution": "Some of these results are doubtful; see the notes after them.", "values": {"electron_mass_mₑ": 1.2, "electron_masses_by_direction_mₑ": {"in the ab plane": 1.2, "along c": 1.1}, "electron_density_of_states_mass_mₑ": 1.0, "effective_density_of_conduction_states_at_300_K_per_cm3": 2.7e+19, "conduction_bottom_at": "Γ", "distance_to_the_next_conduction_band_eV": "over 5", "hole_mass_mₑ": 8.6, "hole_masses_by_direction_mₑ": {"in the ab plane": 8.1, "along c": 10}, "hole_density_of_states_mass_mₑ": 19, "effective_density_of_valence_states_at_300_K_per_cm3": 2.1e+21, "valence_top_at": "M", "distance_to_the_next_valence_band_eV": 0.0}, "structure": {"cell": {"a": 6.576, "c": 6.724}, "sites": [["K", "1a", 0, 0, 0], ["Li", "1d", "1/3", "2/3", 0.5], ["Pb", "1f", "2/3", "1/3", 0.5], ["Cl", "6l", 0.3693, -0.0001, 0.7175]], "relaxed_in": "r²SCAN+rVV10", "starting_structure": "a calculated one from the Alexandria database"}, "ground_state": {"method": "r²SCAN+rVV10", "program": "dft", "energy_above_hull_meV_per_atom": 36, "magnetic_order": "none"}, "notes_on_the_results": {"notes": ["Electrons, whose edge lies at Γ: 1.20 mₑ in the ab plane and 1.15 along c, with a harmonic mean of 1.18. Their density-of-states mass, with all bands and valleys, is 1.05 mₑ. At the edge's own wavevector, the next band lies 5.29 eV higher. Among the states within 0.1 eV of the edge, that vertical distance falls to about 5.04 eV.", "HSE06 puts the valence top near k = (0.15, 0.15, 0.1), so the holes' masses may differ from these."]}, "run_times": {"this_property": ["r²SCAN+rVV10 single point with band energies (9 atoms, 4×4×4 k-mesh, bands at 40 k-points): 27 s on 4 vCPUs (Intel Xeon).", "r²SCAN+rVV10 single point with band energies, 4 runs (9 atoms, 4×4×4 k-mesh): from 13 s (bands at 247 k-points) to 27 s (bands at 320 k-points) on 16 vCPUs, summing to 76 s.", "BoltzTraP2, band interpolation and Boltzmann transport (9 atoms, 8 bands, 496 irreducible k-points): 8 s on 4 vCPUs (AMD EPYC).", "Together these used 23 vCPU-minutes."]}}